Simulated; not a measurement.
{"formula": "Ag4Hg3Sn2Se9", "space_group": "P1", "property": "point defect", "of": {"defect": "Se vacancy", "site": ["Se", "1a", -0.0422, 0.3379, 0.4113]}, "method": {"name": "HSE06 supercell at one k-point, with the atoms held where r²SCAN+rVV10 left them after a search in PBEsol, and corrected for its size", "program": "VASP 6.6.1, with our DFT code for the band gap and the permittivities, and pydefect 0.10.1 for the correction", "known_error": "Seven anion vacancies' levels were 0.5 eV from measured ones on average."}, "notes": ["Only the nearest neighbours are listed, so longer bonds may be left out.", "The remaining notes are on the crystal's structure and ground state.", "r²SCAN+rVV10 puts Cu's and Ag's filled d levels too high, so such a compound's gap is typically 0.6 to 1.1 eV too narrow, and can close."], "caution": "The crystal's structure or ground state is in some doubt; see the notes after the results.", "structure": {"cell": {"a": 7.378, "b": 7.234, "c": 10.409, "alpha": 93.43, "beta": 89.21, "gamma": 119.06}, "sites": [["Ag", "1a", 0, 0, 0], ["Ag", "1a", 0.0659, 0.6698, 0.2767], ["Ag", "1a", 0.0318, 0.348, 0.6717], ["Ag", "1a", 0.3008, 0.6136, -0.1065], ["Hg", "1a", 0.3139, 0.4265, 0.3386], ["Hg", "1a", 0.8131, 0.8084, 0.5416], ["Hg", "1a", 0.6887, 0.0466, 0.2542], ["Sn", "1a", 0.3714, 1.0151, 0.6146], ["Sn", "1a", 0.6569, 0.3387, -0.0367], ["Se", "1a", -0.0422, 0.3379, 0.4113], ["Se", "1a", 0.0542, 0.0065, 0.729], ["Se", "1a", 0.4078, 0.6944, 0.658], ["Se", "1a", 0.3436, 1.0438, 0.3731], ["Se", "1a", 0.3401, 0.3562, 0.0456], ["Se", "1a", 0.6812, 0.366, 0.7123], ["Se", "1a", 0.6359, -0.0166, 0.0061], ["Se", "1a", 0.6955, 0.6849, 0.3146], ["Se", "1a", 1.0104, 0.649, 0.0267]], "relaxed_in": "r²SCAN+rVV10", "starting_structure": "a calculated one from the Materials Project"}, "values": {"host_band_gap_eV": 1.0, "stable_charges": [2, 0], "further_charges_may_be_stable": true, "transition_levels": [{"charges": "+2/0", "above_valence_band_eV": 0.23, "below_conduction_band_eV": 0.77}]}, "ground_state": {"method": "r²SCAN+rVV10", "program": "our DFT code", "energy_above_hull_meV_per_atom": 28, "magnetic_order": "none"}, "notes_on_the_results": {"notes": ["Charges from +2 to 0 were calculated, in a supercell of 54 atoms whose images lie 12.5 Å apart. There, at one mean-value k-point, away from Γ, VASP relaxed nine defect structures with PBEsol, and then, with r²SCAN+rVV10, the best at each charge that the defect held. A relaxation stops, often at its first step in the second functional, once it is predicted to gain under 4 meV more in the first or 8 meV in the second, and that gain is counted. One that runs out of steps may have up to 50 meV left. The size correction (after Kumagai and Oba) uses a static permittivity taken as 13.1 to 16.2 by axis. In our DFT code's perturbation theory with r²SCAN a polar vibration is too near zero in frequency to fix the permittivity, and that vibration is taken as real and very soft. That functional gives this crystal a direct gap of only 0.55 eV, so the permittivity is a rough one, from a coarse k-mesh that avoids the points of high symmetry. Of two sites it is on the one that is lowest at a charge of +2, by 0.70 eV in PBEsol. Its other charges were started only there, and on another site its levels may differ. Of the nine sites that Se has, only three were calculated.", "VASP then ran HSE06 on two of the defect's structures and on the perfect cell, with the atoms held. Those are the states that were stable in r²SCAN or might become so, and the hybrid hasn't tested any other charge. The valence-band top is the perfect cell's highest level, moved by r²SCAN's step from its k-point to the true top, and the gap of 1.0 eV is HSE06's by our DFT code. These values leave out spin–orbit coupling, which narrows the ground state's gap by 0.03 eV.", "As the Fermi level rises through the gap, the defect's charge goes from +2 to 0. (+2/0) lies 0.23 eV above the valence-band top and 0.77 eV below the conduction-band bottom. It takes more than one electron at once, and there the charge +1 lies at most 0.23 eV higher (which is what a free hole adds to the charge of 0), so the size of any negative U isn't known. No negative state was found to be stable in the gap.", "Counting from the valence-band top, the study from r²SCAN+rVV10's energies, in the same gap, has (+2/0) at 0.05 eV.", "At a charge of +2, one Hg atom nearby moves 1.3 Å away from the site, and then has 3 Se at 2.49 to 2.88 Å, while one other Hg atom moves 0.8 Å away from the site. At a charge of 0, one Ag atom nearby moves 1.3 Å towards the site, and then has 3 Se at 2.74 to 2.93 Å, 2 Hg at 2.89 to 2.98 Å and 1 Ag at 3.07 Å.", "It didn't settle on every site, so a lower one may have been missed. No run was made at a negative charge, since the search stops where PBEsol shows no level of the defect's own for more electrons, so such a state isn't ruled out. That near the valence-band top, and at so high a charge, (+2/0) may not lie in the gap at all, given the error of the correction for the cell's size.", "The remaining notes are on the crystal's structure and ground state.", "The crystal's relaxation moved far from the starting structure."]}, "run_times": {"this_property": ["Our DFT code, r²SCAN single point (18 atoms, 24 k-points): 62 s on 4 vCPUs (Intel Xeon Platinum 8488C).", "Our DFT code, r²SCAN single point (18 atoms, 90 k-points): 22 s on 16 vCPUs (AMD EPYC).", "Our DFT code, r²SCAN single point with band energies, 2 runs (18 atoms, 60 k-points): 55 s (bands at 15 k-points) and 11 min (bands at 178 k-points) on 4 vCPUs (AMD EPYC).", "Our DFT code, r²SCAN single point with band energies (18 atoms, 60 k-points, bands at 7 k-points): 29 s on 16 vCPUs (AMD EPYC).", "Our DFT code, HSE06 single point, 2 runs (18 atoms, 32 k-points): 5.7 to 10 min each on 32 vCPUs.", "Our DFT code, r²SCAN single point with band energies (18 atoms, 48 k-points, bands at 4 k-points): 90 s on 4 vCPUs (Intel Xeon Platinum 8488C).", "Our DFT code, r²SCAN DFPT permittivity and Born charges with their ground state (18 atoms, 18 k-points): 62 s on one H100 GPU.", "Our DFT code, r²SCAN DFPT Γ-point phonons with their ground state (18 atoms, 18 k-points): 4.0 min on 16 vCPUs (Intel Xeon).", "pydefect, finite-size charge corrections, 8 runs: 2 to 3 s each on 4 vCPUs, summing to 17 s.", "Its runs, timed or not, include those on the perfect crystal, and the semilocal search for the defect's structures."]}}